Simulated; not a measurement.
{"formula": "TlV2Cl8", "space_group": "C2/m", "property": "magnetic ground state among collinear orders", "method": {"name": "r²SCAN+U+rVV10 (U = 1 eV on V)", "program": "dft", "known_error": "On oxides and halides with a U in our tests, it told rightly whether a magnet has a net moment or is an antiferromagnet in 158 of 184, missed measured ordered moments by 0.3 μB on average, and gave an order to 10 of 11 that really have none. Its competing phases and elements may have used any of our builds. Put on one zero, their energies agreed within 0.13 meV per atom in nine of ten, but about one magnetic run in fifty ended in another state."}, "notes": ["The moments are spins alone, and a site's is that within a sphere whose radius is about 0.4 of its atom's shortest bond.", "The values with spin–orbit coupling rest on a further run, with no atom moved and the spins started along c. All the others leave it out.", "The polarisation is averaged over about 0.1 eV."], "caution": "Some of these results are doubtful; see the notes after them.", "structure": {"cell": {"a": 12.653, "b": 6.789, "c": 7.893, "beta": 108.55}, "sites": [["Tl", "2a", 0, 0, 0], ["V", "4i", 0.2058, 0, 0.6888], ["Cl", "4i", 0.1735, 0, 0.3988], ["Cl", "4i", 0.3858, 0, 0.8176], ["Cl", "8j", 0.1265, 0.249, 0.7754]], "relaxed_in": "r²SCAN+U+rVV10 (U = 1 eV on V)", "starting_structure": "a calculated one from the Alexandria database"}, "values": {"magnetic_order": "ferromagnetic", "kind_of_order_is_decided_in_this_method": false, "net_moment_μB_per_formula_unit": 3.0, "magnetisation_T": 0.11, "site_moments_μB": {"V": 1.34}, "spin_polarisation_at_fermi_level_percent": 100, "whole_band_gap_of_the_insulating_spin_eV": 4.19, "with_spin_orbit": {"sizes_of_spin_moments_μB": {"V": 1.34}, "net_spin_moment_μB_per_formula_unit": 3.0}, "without_it_on_the_same_k_points": {"sizes_of_spin_moments_μB": {"V": 1.34}, "net_spin_moment_μB_per_formula_unit": 3.0}, "list_of_orders": [{"order": "parallel spins", "energy_meV_per_magnetic_atom": 0}, {"order": "spins opposed in none of the V–V pairs at 4.88 Å, all at 5.11 Å and all at 5.78 Å", "energy_meV_per_magnetic_atom": 1.8}, {"order": "spins opposed in half of the V–V pairs at 4.88 Å, all at 5.11 Å and half at 5.78 Å", "energy_meV_per_magnetic_atom": 5.1}, {"order": "spins opposed in all of the V–V pairs at 4.88 Å, none at 5.11 Å and all at 5.78 Å", "energy_meV_per_magnetic_atom": 6.2}]}, "ground_state": {"method": "r²SCAN+U+rVV10", "program": "dft", "energy_above_hull_meV_per_atom": 115}, "notes_on_the_results": {"notes": ["By their coarse meshes of k-points, the list's energies can be several meV off.", "The magnetic order is undecided, since the lowest states are too close to rank with confidence. One of them has opposed spins and no net moment, and the values are for another.", "This is the lowest state found from 17 collinear starts. The list's distances and energies, per V, are from rougher runs with fewer k-points, on the structure relaxed from parallel spins. With the full k-points, and relaxed only where that promised a gain, the best other state lies 2.2 meV per V higher. The list leaves out further states, from +6.6 up.", "The electrons with a U may settle in several states, and this is the lowest that a search found in this cell.", "The ground state's Fermi level lies about 0.2 eV below a gap of about 1.4 eV, with 1 hole between them for every 11 atoms. It is a half-metal, with its gap in the minority spin.", "The crystal comes out as a metal with its U, which suits insulators: a U favours moments, and an order of charges or orbitals that would open a gap can be missed."]}}